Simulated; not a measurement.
{"formula": "BaZrO3", "space_group": "R-3c", "property": "point defect", "of": {"defect": "F on O's site"}, "method": {"name": "r²SCAN supercell at one k-point, searched from several starting structures in PBEsol, corrected for its size, and set against HSE06's band edges", "program": "VASP 6.6.1, with our DFT code for the band edges and the permittivity, and pydefect 0.10.1 for the correction"}, "notes": ["Charges from +1 to −1 were calculated, in a supercell of 60 atoms whose images lie 10.3 Å apart. There, at one mean-value k-point, away from Γ, VASP relaxed nine defect structures with PBEsol, and then, with r²SCAN, the best at each charge that the defect held. A relaxation stops, often at its first step in the second functional, once it is predicted to gain under 4 meV more in the first or 8 meV in the second, and that gain is counted. One that runs out of steps may have up to 50 meV left. The size correction (after Kumagai and Oba) uses a static permittivity of 53 to 54 by axis.", "The remaining notes are on the crystal's structure and ground state.", "The gap in r²SCAN is typically 20 to 30% too narrow, by our tests."], "caution": "Some of these results are doubtful; see the notes after them.", "values": {"host_band_gap_eV": 4.7, "stable_charges": [1, 0], "further_charges_may_be_stable": true, "transition_levels": [{"charges": "+1/0", "above_valence_band_eV": 4.7, "below_conduction_band_eV": 0.0, "kind": "shallow donor"}], "formation_energy_with_fermi_level_at_valence_band_top_eV": {"+1": -3.69, "0": 1.0}, "formation_energy_with_fermi_level_in_mid_gap_eV": -1.34, "growth_for_these_energies": {"favours_the_defect": "most", "chemical_potentials_from_elements_at_0_K_eV": {"F": -5.61, "O": -5.42}, "in_equilibrium_with": ["solid BaF₂ from the Materials Project", "solid ZrO (structure by analogy)"]}}, "structure": {"cell": {"a": 5.947, "c": 14.564}, "sites": [["Ba", "6a", 0, 0, 0.25], ["Zr", "6b", 0, 0, 0], ["O", "18e", 0.4921, 0, 0.25]], "relaxed_in": "r²SCAN", "starting_structure": "a calculated one from the Open Quantum Materials Database"}, "ground_state": {"method": "r²SCAN", "program": "our DFT code", "energy_above_hull_meV_per_atom": 0, "magnetic_order": "none"}, "notes_on_the_results": {"notes": ["Aligned by the mean electrostatic potential, HSE06's valence-band top lies 0.72 eV below r²SCAN's, and its conduction-band bottom 0.29 eV above r²SCAN's, whose gap is 3.69 eV with the supercell's settings. Unless it is said below, a deep level stays put while those edges move, so its depth changes by that edge's shift.", "The level (+1/0) is shallow: no deeper state of its electron was found by a search that began in PBEsol, and a hydrogen-like model with a calculated band mass of 0.67 free-electron masses binds it by under 0.01 eV.", "At a charge of +1, it has 2 Zr at 2.23 Å and 4 Ba at 2.96 to 3.08 Å, where O had 2 Zr at 2.10 Å and 4 Ba at 2.93 to 3.02 Å.", "At a charge of −1 the extra electrons spread widely from each of the search's usual starting structures that settled in PBEsol, whose conduction band lies too low. So three distorted starting structures were relaxed again at a k-point where that band lies 0.17 eV higher. None gave a settled structure with those electrons localised in the gap. A DX centre isn't ruled out.", "F₂ and O₂ are taken as no richer than at 1000 K and 1 bar, and all else is at 0 K. With the Fermi level less than 3.69 eV above the valence-band top its energy is below zero, so it would form until it had pushed the Fermi level back.", "Only the nearest neighbours are listed, so longer bonds may be left out. HSE06 often makes so wide a gap too narrow, by a few tenths of an eV or, in the widest, by over 2 eV, so levels may lie further from one edge or both than is given, and one just inside the true gap may be missed. The edges' error also passes into the formation energies of charged states, and of those with a shallow or localised carrier.", "The remaining notes are on the crystal's structure and ground state.", "The crystal's structure is within 0.1 Å of space group Pm-3m."], "on_the_method": {"known_error": "Twenty donors' levels were 0.15 eV from measured ones on average, but the seven deeper than 0.1 eV were 0.4 off and the worst 1.4; formation energies were 0.5 eV off for Schottky and Frenkel pairs, nearly all in halides, and a like calculation of neutral oxygen vacancies was 0.8 eV off."}}, "run_times": {"this_property": ["Our DFT code, r²SCAN single point, 2 runs (10 atoms): 6 s (4×4×4 k-mesh) and 10 s (7×7×7 k-mesh) on 4 vCPUs (AMD EPYC).", "Our DFT code, HSE06 single point (10 atoms, 50 k-points): 11 s on 16 vCPUs (AMD EPYC).", "Our DFT code, r²SCAN single point with band energies (10 atoms, 5×5×5 k-mesh, bands at 4 k-points): 7 s on 4 vCPUs (AMD EPYC).", "Our DFT code, r²SCAN DFPT Γ-point phonons, permittivity and Born charges with their ground state (10 atoms, 4×4×4 k-mesh, further k-points of its own for the field's response): 14 s on 16 vCPUs (AMD EPYC).", "pydefect, finite-size charge corrections, 9 runs: 2 to 3 s each on 4 vCPUs (AMD EPYC), summing to 22 s.", "Its runs, timed or not, include those on the perfect crystal, and any on an element, but not those behind its hull of competing phases."]}}